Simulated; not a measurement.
{"formula": "Ba3Ti2O7", "space_group": "Fmm2", "property": "point defect", "of": {"defect": "interstitial O"}, "method": {"name": "HSE06 supercell at one k-point, with the atoms held where r²SCAN left them after a search in PBEsol, and corrected for its size", "program": "VASP 6.6.1, with our DFT code for the band gap and the permittivities, and pydefect 0.10.1 for the correction", "known_error": "This sort of defect wasn't checked systematically, but donors' levels deeper than 0.1 eV were 0.3 eV from measured ones on average, and anion vacancies' 0.5 eV."}, "notes": ["Charges from +2 to −2 were calculated, in a supercell of 108 atoms whose images lie 12.1 Å apart. There, at one mean-value k-point, away from Γ, VASP relaxed 16 defect structures with PBEsol, and then, with r²SCAN, the best at each charge that the defect held. A relaxation stops, often at its first step in the second functional, once it is predicted to gain under 4 meV more in the first or 8 meV in the second, and that gain is counted. One that runs out of steps may have up to 50 meV left. The size correction (after Kumagai and Oba) uses a static permittivity of 27 to 50 by axis.", "Each charge's spin was chosen in PBEsol, at a k-point that splits degenerate levels, so a higher one may be the true one. Only its likeliest places were calculated, so a lower one may have been missed. Only the nearest neighbours are listed, so longer bonds may be left out.", "In such a compound of Ti, HSE06's gap may be too wide as well as too narrow, and the levels' depths err with it.", "The remaining notes are on the crystal's structure and ground state.", "The gap in r²SCAN is typically 20 to 30% too narrow, by our tests."], "caution": "Some of these results are doubtful; see the notes after them.", "structure": {"cell": {"a": 5.697, "b": 21.234, "c": 5.714}, "sites": [["Ba", "4a", 0, 0, 0], ["Ba", "8c", 0, 0.1835, 0.0014], ["Ti", "8c", 0, 0.095, 0.4882], ["O", "4a", 0, 0, 0.5147], ["O", "8c", 0, 0.1861, 0.5142], ["O", "16e", 0.245, 0.0945, 0.2659]], "relaxed_in": "r²SCAN", "starting_structure": "a calculated one from the Materials Project"}, "values": {"host_band_gap_eV": 3.87, "stable_charges": [1, 0, -2], "transition_levels": [{"charges": "+1/0", "above_valence_band_eV": 0.85, "below_conduction_band_eV": 3.02}, {"charges": "0/-2", "above_valence_band_eV": 2.42, "below_conduction_band_eV": 1.45}]}, "ground_state": {"method": "r²SCAN", "program": "our DFT code", "energy_above_hull_meV_per_atom": 5, "magnetic_order": "none"}, "notes_on_the_results": {"notes": ["VASP then ran HSE06 on five of the defect's structures and on the perfect cell, with the atoms held. Those are the states that were stable in r²SCAN or might become so, and the hybrid hasn't tested any other charge. The valence-band top is the perfect cell's highest level, moved by r²SCAN's step from its k-point to the true top, and the gap of 3.9 eV is HSE06's by our DFT code.", "As the Fermi level rises through the gap, the defect's charge goes from +1 to 0, then −2. (+1/0) lies 0.85 eV above the valence-band top and 3.02 eV below the conduction-band bottom. (0/−2) lies 2.42 eV above the valence-band top and 1.45 eV below the conduction-band bottom. It takes more than one electron at once (negative U), and there the charge −1 lies 0.42 eV higher.", "Counting from the valence-band top, the study from r²SCAN's energies, in the same gap, has (+1/0) at 0.95 eV; (0/−2) at 2.31 eV.", "At a charge of −2, it has 4 Ba at 2.40 Å and 4 O at 2.69 to 2.73 Å. At a charge of 0, it has 1 O at 1.47 Å. At a charge of +1, with one unpaired electron and 85% of the atoms' spin on two O, it has 1 O at 1.36 Å.", "At a charge of +1, HSE06 leaves a force of 1.8 eV/Å, net of any in the perfect cell, on an atom, so that state might gain up to some tenths of an eV by relaxing."]}, "run_times": {"this_property": ["Our DFT code, r²SCAN single point (12 atoms, 64 k-points): 15 s on 4 vCPUs (Intel Xeon Platinum 8375C).", "Our DFT code, HSE06 single point with band energies (12 atoms, 64 k-points, bands at 2 k-points): 19 min on 16 vCPUs (AMD EPYC).", "Our DFT code, r²SCAN single point with band energies (12 atoms, 135 k-points, bands at 4 k-points): 16 s on 4 vCPUs (AMD EPYC).", "Our DFT code, r²SCAN DFPT Γ-point phonons, permittivity and Born charges with their ground state (12 atoms, 96 k-points, further k-points of its own for the field's response): 36 s on 16 vCPUs (AMD EPYC).", "pydefect, finite-size charge corrections, 19 runs: 2 to 4 s each on 4 vCPUs, summing to 46 s.", "Its runs, timed or not, include those on the perfect crystal, and the semilocal search for the defect's structures."]}}